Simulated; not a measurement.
{"formula": "RuSi0.625Ge0.375", "space_group": "P2_13", "property": "random alloy", "of": {"alloy": "RuSi1-xGex", "x": 0.375}, "method": {"name": "r²SCAN on a special quasirandom cell of 128 atoms, at 0 K and without the entropy of mixing; the gap is HSE06's without spin–orbit coupling, self-consistent on one k-point, plus what a dense mesh adds in the end members, and with degenerate band edges averaged", "program": "The DFT code, and icet 4.0 for the arrangement", "known_error": "In our tests on 13 compounds of Ru, Rh or Os without moments, to which it gave under 2.3 eV, HSE06's gap was always wider than the measured one, by 0.35 eV on average; in 15 alloys, mostly of tetrahedral semiconductors, its bowing was 0.2 eV off on average."}, "notes": ["A point with no name holds a band edge of an end member, and in the alloy may lie on a valley's slope.", "The formation energy is relative to hcp Ru, diamond Si and diamond Ge.", "Coordinates of k are in the reciprocal axes of the conventional cell."], "values": {"band_gap_eV": 0.66, "band_gap_with_spin_orbit_eV": null, "gap_type": "indirect", "valence_top_at": "near k = (0.25, 0, 0)", "conduction_bottom_at": "near k = (0.35, 0, 0.09)", "least_direct_gap_eV": 0.78, "gaps_to_the_conduction_edge_at_other_points_eV": {"near k = (0.3, 0.22, 0)": 0.68, "near k = (0.33, 0.1, 0)": 0.69}, "bowing_at_this_x_eV": 0.17, "end_members_gaps_in_this_structure_eV": {"RuSi": 0.75, "RuGe": 0.62}, "mixing_energy_meV_per_atom": 11.5, "interaction_parameter_eV_per_shared_site": 0.098, "formation_energy_eV_per_atom": -0.5, "density_g_per_cm3": 8.97, "volume_Å3_per_atom": 13.5, "volume_above_vegards_law_percent": 0.1}, "structure": {"cell": {"a": 4.762}, "sites": [["Ru", "4a", 0.1217, 0.1217, 0.1217], [{"Si": 0.625, "Ge": 0.375}, "4a", 0.4131, 0.4131, 0.4131]], "relaxed_in": "r²SCAN", "starting_structure": "one between the relaxed RuSi and RuGe, both begun in the structure of RuSi, which is a calculated one from the Materials Project"}, "ground_state": {"method": "r²SCAN", "program": "dft", "energy_above_hull_meV_per_atom": 14}, "notes_on_the_results": {"notes": ["The gap with spin–orbit coupling has no value, since an end member's gap in r²SCAN is too narrow for the coupling's change to be told. Taken as it stands, the coupling's change of −0.08 eV would give 0.58 eV.", "The structure is the supercell's average, in RuSi's symmetry, and the atoms lie up to 0.08 Å from its sites. A learned potential took the relaxation's first steps, and DFT finished it."]}, "run_times": {"this_property": ["r²SCAN single point, 10 runs (8 atoms): from 2 s (108 k-points, light settings) to 13 s (432 k-points) on 4 vCPUs (AMD EPYC), summing to 69 s.", "r²SCAN relaxation, 2 runs (8 atoms, 250 k-points): 4 s (4 steps) and 15 s (5 steps) on 4 vCPUs (AMD EPYC).", "r²SCAN relaxation (128 atoms, 2×2×2 k-mesh, 4 steps): 2.8 min on 16 vCPUs (AMD EPYC).", "r²SCAN single point with band energies, 9 runs (8 atoms): from 4 s (250 k-points, bands at 42 k-points) to 16 s (250 k-points, bands at 71 k-points) on 4 vCPUs (AMD EPYC), summing to 75 s.", "r²SCAN single point with band energies (128 atoms, 1 k-point, bands at 33 k-points): 6.6 min on 16 vCPUs (AMD EPYC).", "The learned potential PET-MAD, first guess at the structure, which DFT may not use (8 atoms): 10 s on 4 vCPUs (AMD EPYC).", "The learned potential PET-MAD, relaxations of the shaken end members, with the choice of their supercell (128 atoms): 65 s on 4 vCPUs (AMD EPYC).", "HSE06 single point with band energies, 4 runs (8 atoms, bands at 4 k-points): from 19 s (16 k-points) to 47 s (128 k-points) on 16 vCPUs (AMD EPYC), summing to 1.9 min.", "icet and the learned potential PET-MAD, search for a special quasirandom structure, and its relaxation to start DFT from (128 atoms): 70 s on 4 vCPUs (AMD EPYC).", "r²SCAN+SOC single point with band energies, 2 runs (8 atoms, 16 k-points, bands at 4 k-points): 15 to 22 s each on 4 vCPUs (AMD EPYC).", "HSE06 single point with unfolded bands (128 atoms, 1 k-point, bands at 4 k-points): 41 min on 32 vCPUs (AMD EPYC).", "Together these used 25 vCPU-hours.", "Its runs, timed or not, include those on its pure end members."]}}